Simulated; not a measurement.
{"formula": "RbIrTe2", "space_group": "R-3m", "property": "relaxed structure and formation energy", "method": {"name": "r²SCAN+rVV10", "program": "our DFT code"}, "notes": ["A learned potential took the relaxation's first steps, and DFT finished it. No distortion of lower symmetry was looked for, except any that an order of spins or orbitals brings, so the crystal may be unstable against one.", "The values with spin–orbit coupling rest on a further run, with no atom moved. All the others leave it out. In our tests on six compounds, our DFT code and VASP differed by 0.01 eV per atom on average in the coupling's effect on the formation energy.", "The hull is built from a list of measured and predicted phases of these elements, in the same method. Most of those were relaxed by a learned potential and then loosely by DFT, which in a few left the potential's cell as it was.", "In our tests the cohesive energies of 22 transition metals missed by 0.4 eV per atom on average, and a compound carries its elements' errors in proportion.", "The formation energy is relative to bcc Rb, fcc Ir and trigonal Te.", "Our list of phases has no other structure of this formula, so none was compared.", "Without spin–orbit coupling, a narrow gap in r²SCAN+rVV10 of a compound of Sb, Te, Hg or Tl can be too wide as well as too narrow.", "With spin–orbit coupling a gap in r²SCAN+rVV10 is usually too narrow, so it needn't be nearer the real one than the gap without."], "structure": {"cell": {"a": 4.116, "c": 23.638}, "sites": [["Rb", "3a", 0, 0, 0], ["Ir", "3b", 0, 0, 0.5], ["Te", "6c", 0, 0, 0.2206]], "relaxed_in": "r²SCAN+rVV10", "before_relaxation": {"source": "a calculated one from the Alexandria database", "space_group": "R-3m", "cell": {"a": 4.174, "c": 23.905}, "sites": [["Rb", "3a", 0, 0, 0], ["Ir", "3b", 0, 0, 0.5], ["Te", "6c", 0, 0, 0.2194]]}}, "values": {"formation_energy_eV_per_atom": -0.61, "energy_above_hull_meV_per_atom": 57, "cohesive_energy_eV_per_atom": 3.97, "band_gap_eV": 1.09, "gap_is_direct": false, "least_direct_gap_eV": 1.22, "density_g_per_cm3": 7.66, "volume_Å3_per_atom": 28.9, "magnetic_order": "none", "formation_energy_with_spin_orbit_eV_per_atom": -0.591, "band_gap_with_spin_orbit_eV": 0.91, "least_direct_gap_with_spin_orbit_eV": 1.07, "dimensions_of_bonding": 3, "is_polar": false, "nearest_neighbours_Å": {"Ir–Te": 2.7, "Rb–Te": 3.57}, "neighbours": {"Rb": "6 Te at 3.57 Å", "Ir": "6 Te at 2.70 Å [IrTe₆ octahedron, angles 81 to 99°]", "Te": "3 Ir at 2.70 Å and 3 Rb at 3.57 Å"}, "lowest_mixture_of_other_formulas": [{"formula": "RbIr4Te8", "space_group": "C2/m", "share_of_atoms": 0.615, "formation_energy_eV_per_atom": -0.465, "structure_is_from": "our own calculations"}, {"formula": "Rb5Te3", "space_group": "I4/m", "share_of_atoms": 0.324, "formation_energy_eV_per_atom": -1.175, "structure_is_by_analogy": true}, {"formula": "Ir", "share_of_atoms": 0.061}], "energy_above_that_mixture_meV_per_atom": 57}, "notes_on_the_results": {"notes": ["Through its 6 Te, Ir shares edges with 6 Ir. That count leaves out Rb.", "No moments survive from a start with parallel spins.", "The band gap is indirect, from a point near k = (0.13, 0, 1.05) to a point near k = (0.24, 0, 0.78). At their nearest, the two edges' k-points lie 0.22 Å⁻¹ apart. The least direct gap lies at a point near k = (0.23, 0, 0.73). Here k is in the reciprocal axes of the conventional cell."], "on_the_method": {"known_error": "On compounds with a large volume per atom in our tests, it missed measured formation enthalpies by 0.06 eV per atom and volumes by 1.7% on average. Its competing phases and elements may have used any of our builds. Put on one zero, their energies agreed within 0.13 meV per atom in nine of ten, but about one magnetic run in fifty ended in another state."}}, "run_times": {"relaxation_and_ground_state": ["The learned potential PET-MAD, first guess at the structure, which DFT may not use (4 atoms): 12 s on 4 vCPUs (AMD EPYC).", "Our DFT code, r²SCAN+rVV10 single point, 3 runs (4 atoms): from 6 s (50 k-points) to 9 s (392 k-points) on 4 vCPUs (Intel Xeon), summing to 23 s.", "Our DFT code, r²SCAN+rVV10 relaxation (4 atoms, 100 k-points, 6 steps): 8 s on 4 vCPUs (Intel Xeon).", "Our DFT code, r²SCAN+rVV10 single point with band energies, 4 runs (4 atoms, 100 k-points): from 7 s (bands at 15 k-points) to 10 s (bands at 53 k-points) on 4 vCPUs (Intel Xeon), summing to 35 s.", "Our DFT code, r²SCAN+rVV10+SOC single point with band energies (4 atoms, 50 k-points, bands at 13 k-points): 11 s on 4 vCPUs (Intel Xeon).", "Our DFT code, r²SCAN+rVV10+SOC single point with band energies (4 atoms, 50 k-points, with a search for the band edges over many further k-points): 9 s on 16 vCPUs (Intel Xeon).", "Together these used 8.3 vCPU-minutes."]}}